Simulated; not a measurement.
{"property": "formation energy and charge levels of a defect in a 2D semiconductor or insulator", "host": "monolayer ZrSe₂ (1T)", "formula": "ZrSe2", "defect": "Co on a site of Se", "symbol": "Co_Se", "series": ["Atoms on a site of Se, in monolayer ZrSe₂, with what is put in changing", "Monolayers with Co on the site of an anion, with the host changing"], "method": "Plane-wave PAW DFT in our DFT code, on a free-standing monolayer that repeats only in its plane, with no symmetry and no vibrations. r²SCAN+rVV10 made 78 rough relaxations in a cell of 36 sites at one k-point, from different sites, remade bonds, random moves and net spins, and from the lowest neutral shapes among 120 relaxations in a learned potential. The search had no starts from the learned potential PET-MAD. In 3,051 other cases its starts gave a neutral form over 0.1 eV (4% of a typical gap) below the other first starts' in 1.0%, and such a form of another defect in 2.4%. That test covered only neutral states. r²SCAN+rVV10 relaxed the lowest few at each charge in the main cell of 108 sites at Γ, and HSE06, which has no dispersion here, relaxed the lowest few of those, and each charge's shape at the next. r²SCAN+rVV10 also tried HSE06's lowest. rev-vdW-DF2 relaxed only r²SCAN+rVV10's lowest, or failing that HSE06's. Each of these three functionals has its own lattice, which is held. Forces were brought under 0.025 eV/Å. The charges from −2 to +2 were tried. The screened hybrid is a single point on HSE06's structure. It is r²SCAN with a share of exact exchange that follows the sheet's calculated screening, from 7% at short range to 100% at long range. Spin–orbit coupling is only in the values that name it, which are single points with any moment along the normal. Each listed charge's lowest state in the main cell was tested by our DFT code's search for lower electronic states. A charged cell is corrected to a lone defect by our own form of the dielectric-slab correction (after Komsa and others, Phys. Rev. X 4, 031044), with r²SCAN+rVV10's static polarisabilities and the far atoms' potentials.", "lab_check_and_known_error": "This kind missed its lab check for levels, sites and ionisation energies, and passed it for the type of doping. The levels were measured by tunnelling in Mo and W dichalcogenides on substrates, while these sheets are free, and are themselves uncertain by 0.1 to 0.35 eV. With spin–orbit shifts added, HSE06's one-electron levels missed 21 measured depths by 0.30 eV on average (14% of the gap, against a mark of 10%), mostly by being shallower, and ordered 87% of clearly different pairs rightly. Its charge transition levels missed 12 by 0.29 eV (15%), the screened hybrid's by 0.27 (14%), and both ordered only 55% rightly. HSE06 had the measured type of doping in 24 of 26 cases, and the site, shape or spin in 10 of 14, some of them measured on thicker crystals, and two hosts' ionisation energies missed by 3% on average. Before doubtful measurements were set aside those were 25 of 29, 10 of 15 and, for three hosts, 6%. No formation energy was checked against a measurement. In r²SCAN+rVV10, and mostly in Mo and W dichalcogenides, a cell about twice as large moved formation energies and levels by 0.02 eV on average (under 1% of the mean energy or gap), though a shallow carrier's can move by 0.2. In that functional VASP repeated 49 formation energies to 0.02 eV on average (0.7% of their mean size), and 99 levels to under 0.01 eV (0.3% of the gap). In 59 cases from across this kind, a search with three times the starts found an HSE06 state that was over 0.1 eV lower (4% of a typical gap) at 10 of 195 charges, by up to 0.85 eV, though at none in a Mo or W dichalcogenide.", "definitions": "A defect counts as named while its guests stay near their sites and no other atom leaves its own by most of a bond. Other defects of the same atoms, such as swaps, weren't searched in full. Charge transition levels are thermodynamic, between the lowest shapes and spins found at each charge, and include the weakly screened energy of charging a sheet in vacuum. Of the band gaps, only the screened hybrid's and G₀W₀'s have that energy too, so a level just beyond another method's edge (a negative depth) can be inside a free sheet's gap. The screened hybrid's depths can be a few tenths of an eV too large, as its gap is mostly wider than G₀W₀'s and lacks spin–orbit coupling. A substrate or a dielectric would narrow the gap, and make donors and acceptors shallower. A carrier spreads over the cell if its mean weight on the outer half of the atoms is over 60% of that on all. A charge that is only such a carrier isn't counted, and a method that doesn't hold a charge has no value for its levels. A defect that is positive at mid-gap acts as a donor, and one that is negative as an acceptor, while a neutral one may still be a deep trap. There two charges are given where a level lies within 0.1 eV, and a neutral defect's spread carrier counts as given up. The screening length is 2π times the in-plane polarisability. One-electron levels are Kohn–Sham eigenvalues above that method's valence band, aligned by the far atoms with no charge correction. They're among the ten bands on either side of the last filled one, less those that spread over the cell. Without spin or spin–orbit coupling each holds two electrons. HSE06's solid reservoirs have r²SCAN+rVV10's cells, which are scaled to its own minimum unless they hold layers, chains or molecules. In a limit that is rich in one of the host's elements, the monolayer sets the other's, and no further compound is considered. A method in which the monolayer is unstable against its elements has no such limits. Heights count from the bent sheet, and nearest atoms are in Å from the defect's middle, with z along the normal. Moments are Hirshfeld's. A small v is a vacancy.", "notes": ["The functionals differ over magnetic metals, and HSE06 suits them least, so formation energies from metallic Co are less sure, though the levels don't rest on that. In HSE06, r²SCAN+rVV10 and rev-vdW-DF2 that metal has 2.0, 1.7 and 1.6 μB, and a cohesion of 3.2, 4.9 and 5.2 eV an atom.", "In r²SCAN+rVV10 neutral Co_Se is metastable, since the same atoms are lower as another defect, which is described at the end. No barrier between them was calculated, and no other neutral value is of that form.", "Co_Se(0) is counted, in r²SCAN+rVV10 and the runs that start from it, with a net spin of 3 μB.", "Co_Se(0) has another spin within 0.05 eV in HSE06, so its spin is undecided.", "Co_Se(0) has opposed moments in HSE06, which favours them, so it may be a broken-symmetry stand-in for the true spin state. Its largest moment is 2.1 μB there, and 2.0 in r²SCAN+rVV10.", "At the charge +2 the atoms ended in HSE06 as another defect than when neutral, or didn't settle, so the levels and the stable charges leave it out.", "At the charge +1 the atoms ended as another defect than HSE06's, or didn't settle, in rev-vdW-DF2, so those values are left out.", "At the charge 0 the atoms ended as another defect than HSE06's, or didn't settle, in rev-vdW-DF2, so those values are left out.", "At the charge -1, HSE06 didn't hold a further electron at the defect.", "At the charge -2, r²SCAN+rVV10 didn't hold a further electron at the defect."], "host_values": {"lattice_constants_Å": {"HSE06": [3.792], "r²SCAN+rVV10": [3.793], "rev-vdW-DF2": [3.777]}, "bonds_in_HSE06_Å": {"Zr–Se": [2.69]}, "band_gap_eV": {"HSE06": 1.21, "screened hybrid": 1.82, "r²SCAN+rVV10": 0.84, "rev-vdW-DF2": 0.46, "r²SCAN+rVV10 with spin–orbit coupling": 0.69, "G₀W₀ from r²SCAN, on HSE06's structure": 1.74}, "valence_band_from_the_vacuum_eV": {"HSE06": -6.18, "screened hybrid": -6.5, "r²SCAN+rVV10": -5.99, "rev-vdW-DF2": -5.76, "r²SCAN+rVV10 with spin–orbit coupling": -5.83}, "static_screening_length_in_r²SCAN+rVV10_Å": 169.1, "carriers_trapped_by_the_perfect_sheet": {"about": "In the same cells and methods, the sheet with no defect was searched for a pair of holes or of electrons that traps itself, from joined atoms and broken bonds, and in HSE06 for a single carrier, from a few distortions. A positive depth means that they are lower trapped than in the band, and a negative one that the state is metastable. No barrier to trapping was calculated, and none of this was checked against a measurement.", "states": [{"carriers": "two holes", "structure_in_HSE06": "Of the host's atoms, these have drawn together: Se–Se from 3.79 to 2.39 Å. Of the host's atoms, these have drawn apart: Se–Zr from 2.69 to 3.69 Å (×2). The sheet bends by 0.3 Å across the cell.", "transition": "(+2/0)", "above_the_valence_band_eV": {"HSE06": -0.48, "screened hybrid": -0.25, "r²SCAN+rVV10": -0.73}}]}, "formation_energy_eV_per_formula_unit": {"HSE06": -4.71, "r²SCAN+rVV10": -4.49, "rev-vdW-DF2": -3.9}}, "formation_energy_when_neutral_eV": {"caution": "Some of these results are doubtful; see the notes after them.", "from hcp Co and solid Se (P3_121)": {"HSE06": 3.71, "r²SCAN+rVV10": 4.36}, "on the two limits": "They are lower bounds, since a guest's own compounds with the host's elements may form first, which can raise them by several eV.", "Zr-rich, with Co from hcp Co": {"HSE06": 1.36, "r²SCAN+rVV10": 2.11}, "Se-rich, with Co from hcp Co": {"HSE06": 3.71, "r²SCAN+rVV10": 4.36}, "notes_on_the_results": {"caution": ["A carrier spreads over the cell, so this value depends on the cell's size. In r²SCAN+rVV10 it moves by +0.22 eV from Γ to the zone's boundary. At the charge 0, r²SCAN+rVV10 has another shape or spin than HSE06, and rev-vdW-DF2 starts from that. At the charge 0 the same atoms were 0.2 eV lower as another defect, in r²SCAN+rVV10, which isn't counted."]}}, "charge_with_the_Fermi_level_at_mid_gap": {"HSE06": "+1", "screened hybrid": "+1", "r²SCAN+rVV10": "+1"}, "charges_stable_within_the_gap": {"HSE06": [1, 0], "screened hybrid": [1, 0]}, "charge_transition_levels": [{"transition": "(+1/0)", "caution": "Some of these results are doubtful; see the notes after them.", "from_the_vacuum_eV": {"HSE06": -5.14, "screened hybrid": -5.17, "r²SCAN+rVV10": -5.29, "r²SCAN+rVV10 with spin–orbit coupling": -5.28}, "above_the_valence_band_eV": {"HSE06": 1.04, "screened hybrid": 1.33, "r²SCAN+rVV10": 0.7, "r²SCAN+rVV10 with spin–orbit coupling": 0.55}, "below_the_conduction_band_eV": {"HSE06": 0.17, "screened hybrid": 0.5, "r²SCAN+rVV10": 0.14, "r²SCAN+rVV10 with spin–orbit coupling": 0.14}, "notes_on_the_results": {"caution": ["A carrier spreads over the cell, so this is a shallow, band-like level whose depth is mostly set by the cell's size, above all in the screened hybrid. In r²SCAN+rVV10 it moves by +0.05 eV from Γ to the zone's boundary. At the charge 0, r²SCAN+rVV10 has another shape or spin than HSE06, and rev-vdW-DF2 starts from that. At the charge 0 the same atoms were 0.2 eV lower as another defect, in r²SCAN+rVV10, which isn't counted."]}}], "agreement_of_the_methods": "HSE06 and r²SCAN+rVV10 agree on the sign of the formation energy from the elements, and span 0.65 eV, or 15% of the largest. HSE06, screened hybrid and r²SCAN+rVV10 agree on its charge at mid-gap. From the vacuum, the 3 functionals' (+1/0) levels span 0.15 eV, or 12% of HSE06's gap.", "states": [{"charge": 1, "method": "HSE06", "net_spin_μB": 2, "structure": "One Co lies 0.07 Å outwards and 1.28 Å sideways from a site of Se, with 2 Se at 2.58 Å and 3 Zr at 2.76 (×2) and 3.52 Å. From it, that site's other neighbours are 1 Zr at 3.93 Å. The sheet bends by 0.3 Å across the cell.", "largest_moments_μB": ["Co 2.06", "Zr -0.05", "Zr -0.05"], "Bader_charges_e": ["Co -0.10"], "one_electron_levels_in_the_gap_eV": {"HSE06": ["0.26: up, filled, 39% on Se, 34% on Zr, 27% on Co", "0.23: down, filled, 39% on Se, 33% on Zr, 27% on Co"], "r²SCAN+rVV10 with spin–orbit coupling": ["0.02: filled", "0.08: filled"]}, "charge_correction_eV": 0.43, "nearest_atoms": ["Co 0.56 -0.32 1.32", "Se 1.25 -2.80 1.26", "Se 3.05 0.31 1.26", "Zr -0.57 -1.92 -0.62", "Zr 1.38 1.46 -0.62", "Zr -2.54 1.47 -0.31", "Zr 3.24 -1.87 -0.34", "Se 1.41 -0.82 -2.05", "Se -2.31 -2.83 1.24", "Se 1.30 3.41 1.24", "Se -2.36 3.49 1.39", "Se -4.20 0.31 1.39", "Se -0.64 2.55 -1.87", "Se -2.53 -0.72 -1.87"]}, {"charge": 0, "method": "HSE06", "net_spin_μB": 1, "structure": "One Co lies 0.06 Å outwards and 1.29 Å sideways from a site of Se, with 2 Se at 2.57 Å and 3 Zr at 2.75 (×2) and 3.50 Å. From it, that site's other neighbours are 1 Zr at 3.93 Å. The sheet bends by 0.3 Å across the cell.", "largest_moments_μB": ["Co 2.06", "Zr -0.06", "Zr -0.06"], "Bader_charges_e": ["Co -0.11"], "electrons_spread_over_the_cell": 1, "one_electron_levels_in_the_gap_eV": {"HSE06": ["0.23: up, filled, 39% on Se, 34% on Zr, 27% on Co", "0.20: down, filled, 40% on Se, 33% on Zr, 27% on Co"], "r²SCAN+rVV10 with spin–orbit coupling": ["0.00: filled", "0.05: filled"]}, "nearest_atoms": ["Co 0.56 -0.32 1.33", "Se 1.25 -2.80 1.28", "Se 3.05 0.32 1.28", "Zr 1.38 1.46 -0.60", "Zr -0.58 -1.93 -0.60", "Zr -2.55 1.47 -0.29", "Zr 3.23 -1.87 -0.32", "Se 1.42 -0.82 -2.03", "Se 1.30 3.42 1.25", "Se -2.31 -2.83 1.25", "Se -2.37 3.49 1.40", "Se -4.21 0.31 1.40", "Se -0.64 2.55 -1.86", "Se -2.53 -0.72 -1.86"], "next_states_found": [{"higher_by_eV": {"HSE06": 0.0}, "net_spin_μB": 3, "structure": "One Co lies 0.06 Å outwards and 1.33 Å sideways from a site of Se, with 2 Se at 2.56 Å and 3 Zr at 2.75 (×2) and 3.46 Å. From it, that site's other neighbours are 1 Zr at 3.98 Å. The sheet bends by 0.3 Å across the cell."}]}], "lowest_neutral_shapes_of_the_search": [{"method": "r²SCAN+rVV10, roughly, in the small cell", "above_the_lowest_eV": 0.0, "net_spin_μB": 3, "structure": "One Co lies 0.07 Å beyond the sheet's outer plane of atoms, with 2 Se at 2.46 Å and 3 Zr at 2.71 (×2) and 3.16 Å. A site of Se is empty, and around it Zr–Zr is 3.82, 4.00 and 4.04 Å, against 3.79 Å in the perfect sheet."}, {"method": "r²SCAN+rVV10, roughly, in the small cell", "above_the_lowest_eV": 0.23, "net_spin_μB": 1, "structure": "One Co lies 0.48 Å sideways from a site of Se, with 3 Zr at 2.55, 2.66 and 3.01 Å."}, {"method": "r²SCAN+rVV10, roughly, in the small cell", "above_the_lowest_eV": 0.23, "net_spin_μB": 1, "structure": "One Co lies 0.18 Å sideways from a site of Se, with 3 Zr at 2.58, 2.74 and 2.83 Å."}], "the_same_neutral_atoms_as_another_defect": {"lower_by_eV": {"HSE06": -0.26, "r²SCAN+rVV10": 0.24}, "method": "HSE06", "net_spin_μB": 1, "structure": "One Co lies 0.98 Å from the sheet's middle plane, in line with a site of Se on the sheet's far side along the normal, with 3 Se at 2.35 (×2) and 2.49 Å and 3 Zr at 2.62 and 2.64 (×2) Å. A site of Se is empty, and around it Zr–Zr is 4.21 (×2) and 4.30 Å, against 3.79 Å in the perfect sheet. The sheet bends by 0.2 Å across the cell."}, "run_times": ["r²SCAN+rVV10 single point in our DFT code (36 atoms): 15 s on 4 vCPUs (AMD EPYC).", "r²SCAN+rVV10 rough relaxations of the search, up to eight in turn, in our DFT code, 19 runs (36 atoms): 101 to 1,842 s each on 4 vCPUs (AMD EPYC 9755).", "relaxations with a learned potential, and not DFT (36 atoms): 5 s on one shared H100.", "r²SCAN+rVV10 single point in our DFT code, 5 runs (108 atoms): 99 to 431 s each on 16 vCPUs (AMD EPYC, AMD EPYC 9755).", "r²SCAN+rVV10 relaxation in our DFT code, 14 runs (108 atoms): 623 to 1,854 s each on 16 vCPUs (AMD EPYC 9755).", "HSE06 single point in our DFT code (108 atoms): 16 s on one H200.", "HSE06 relaxation in our DFT code, 12 runs (108 atoms): 27 to 98 s each on one H100.", "r²SCAN+rVV10 search for a lower electronic state in our DFT code, 5 runs (108 atoms): 977 to 1,315 s each on 16 vCPUs (AMD EPYC 9755, Intel Xeon 6975P-C).", "HSE06 search for a lower electronic state in our DFT code, 5 runs (108 atoms): 64 to 154 s each on one H100.", "screened hybrid single point in our DFT code (108 atoms): 40 s on one H200.", "screened hybrid single point with a search for a lower electronic state in our DFT code, 3 runs (108 atoms): 206 to 299 s each on one H100.", "rev-vdW-DF2 single point in our DFT code (108 atoms): 57 s on 16 vCPUs (AMD EPYC).", "rev-vdW-DF2 relaxation with a search for a lower electronic state in our DFT code, 3 runs (108 atoms): 513 to 660 s each on 16 vCPUs (AMD EPYC 9755).", "r²SCAN+rVV10 spin–orbit single point in our DFT code (108 atoms): 14 s on one H200.", "r²SCAN+rVV10 spin–orbit single point with a search for a lower electronic state in our DFT code, 3 runs (108 atoms): 56 to 60 s each on one H100."]}